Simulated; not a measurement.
{"formula": "LiFeWO4Cl", "space_group": "P2_1/m", "property": "magnetic ground state among collinear orders", "method": {"name": "r²SCAN+U (U = 2.5 eV on Fe and 3 eV on W)", "program": "dft", "known_error": "On oxides and halides with a U in our tests, it told rightly whether a magnet has a net moment or is an antiferromagnet in 158 of 184, missed measured ordered moments by 0.3 μB on average, and gave an order to 10 of 11 that really have none. Its competing phases and elements may have used any of our builds. Put on one zero, their energies agreed within 0.13 meV per atom in nine of ten, but about one magnetic run in fifty ended in another state."}, "notes": ["The moments are spins alone, and a site's is that within a sphere whose radius is about 0.4 of its atom's shortest bond.", "The values with spin–orbit coupling rest on a further run, with no atom moved and the spins started along c. All the others leave it out.", "In our tests on oxides, the gap in r²SCAN with a U missed measured ones by 0.5 eV on average, and was about as often too wide as too narrow."], "caution": "Some of these results are doubtful; see the notes after them.", "structure": {"cell": {"a": 5.069, "b": 6.894, "c": 7.125, "beta": 91.98}, "sites": [["Li", "2a", 0, 0, 0], ["Fe", "2e", 0.3154, 0.25, 0.2509], ["W", "2e", 0.4999, 0.25, 0.7635], ["O", "2e", 0.2446, 0.25, 0.9312], ["O", "2e", 0.3515, 0.25, 0.538], ["O", "4f", 0.2963, 0.5393, 0.2053], ["Cl", "2e", 0.8088, 0.25, 0.2245]], "relaxed_in": "r²SCAN+U (U = 2.5 eV on Fe and 3 eV on W)", "starting_structure": "a calculated one from the Materials Project"}, "values": {"magnetic_order": "antiferromagnetic", "kind_of_order_is_decided_in_this_method": true, "net_moment_μB_per_formula_unit": 0.0, "site_moments_μB": {"Fe": [3.4, -3.4]}, "with_spin_orbit": {"sizes_of_spin_moments_μB": {"Fe": 3.4}}, "without_it_on_the_same_k_points": {"sizes_of_spin_moments_μB": {"Fe": 3.4}}, "list_of_orders": [{"order": "the ground state's order (spins opposed in all of the Fe–Fe pairs at 5.07 Å, all at 5.25 Å, all at 5.35 Å and none at 7.13 Å)", "energy_meV_per_magnetic_atom": -21}, {"order": "spins opposed in all of the Fe–Fe pairs at 5.07 Å, half at 5.25 Å, half at 5.35 Å and none at 7.13 Å", "energy_meV_per_magnetic_atom": -20}, {"order": "spins opposed in all of the Fe–Fe pairs at 5.07 Å, half at 5.25 Å, half at 5.35 Å and all at 7.13 Å", "energy_meV_per_magnetic_atom": -19.7}, {"order": "spins opposed in all of the Fe–Fe pairs at 5.07 Å, all at 5.25 Å, none at 5.35 Å and all at 7.13 Å", "energy_meV_per_magnetic_atom": -19.4}, {"order": "parallel spins", "energy_meV_per_magnetic_atom": 0}]}, "ground_state": {"method": "r²SCAN+U", "program": "dft", "energy_above_hull_meV_per_atom": 26}, "notes_on_the_results": {"notes": ["By their coarse meshes of k-points, the list's energies can be several meV off.", "Spins are opposed in all of the Fe–Fe pairs at 5.07 Å and in all at 5.25 Å. The spins form (100) layers 1.9 to 3.2 Å apart, two up and two down. The pairs that Cl bridges at over 140° are Fe–Cl–Fe at 5.07 Å (172°), all opposed.", "This is the lowest state found from 13 collinear starts. The list's distances and energies, per Fe, are from rougher runs with fewer k-points, on the structure relaxed from parallel spins. With the full k-points, and relaxed only where that promised a gain, this state lies 21 meV per Fe below parallel spins. Relaxing this order promised next to no gain, so its structure is the one to which the parallel start relaxed. The list leaves out further states, from −18.7 up.", "The electrons with a U may settle in several states, and this is the lowest that a search found in this cell."]}}